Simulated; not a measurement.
{"formula": "K2VCl4F", "space_group": "P4/mmm", "property": "effective masses", "method": {"name": "r²SCAN+U+rVV10 without spin–orbit coupling or phonons, as the bare bands' conductivity masses, averaged over each edge's carriers at 300 K", "program": "The DFT code and BoltzTraP2 26.3.1"}, "notes": ["A carrier's mass is the harmonic mean over directions.", "The distance to the next band is the least at one k-point, among the states within 0.1 eV of the edge.", "The masses are averaged over magnetic domains.", "The moments are held in their order, which a real crystal may have lost at 300 K. Another order, even of nearly the same energy, can halve or double a heavy mass.", "Values are capped at 50 mₑ. A heavier mass is only rough, and the interpolation's noise can make it far too light.", "These masses can depend strongly on the U, and with the same U two codes differed by a quarter in one of our tests. Real carriers in such a crystal may hop as small polarons, which are left out.", "The remaining notes are on the crystal's structure and ground state.", "In our tests on five chlorides and bromides, the gap in r²SCAN with a U was up to 1.5 eV too narrow. We have tested no fluoride, whose gap may be several eV too narrow.", "r²SCAN+U+rVV10 can choose the wrong magnetic order, or give one to a crystal that really has none."], "caution": "Some of these results are doubtful; see the notes after them.", "values": {"electron_mass_mₑ": "over 50", "electron_masses_by_direction_mₑ": {"in the ab plane": "over 50", "along c": 27}, "electron_density_of_states_mass_mₑ": 19, "effective_density_of_conduction_states_at_300_K_per_cm3": 2e+21, "distance_to_the_next_conduction_band_of_its_spin_eV": 1.26, "hole_mass_mₑ": 17, "hole_masses_by_direction_mₑ": {"in the ab plane": "over 50", "along c": 6.8}, "hole_density_of_states_mass_mₑ": 13, "effective_density_of_valence_states_at_300_K_per_cm3": 1.2e+21, "distance_to_the_next_valence_band_of_its_spin_eV": 0.0}, "structure": {"cell": {"a": 7.128, "c": 3.927}, "sites": [["K", "2e", 0, 0.5, 0.5], ["V", "1a", 0, 0, 0], ["Cl", "4j", 0.2364, 0.2364, 0], ["F", "1b", 0, 0, 0.5]], "relaxed_in": "r²SCAN+U+rVV10 (U = 1 eV on V)", "starting_structure": "a calculated one, made by putting other elements into a structure from the Materials Project or the Crystallography Open Database and relaxing it with the learned potential PET-OMat"}, "ground_state": {"method": "r²SCAN+U+rVV10", "program": "dft", "energy_above_hull_meV_per_atom": 0, "magnetic_order": "antiferromagnetic"}, "notes_on_the_results": {"notes": ["Electrons: 280 mₑ in the ab plane and 27.2 along c, with a harmonic mean of 68. Their density-of-states mass, with all bands and valleys, is 18.7 mₑ. At the edge's own wavevector, the next band of its spin lies 1.40 eV higher. Among the states within 0.1 eV of the edge, that vertical distance falls to about 1.26 eV.", "Holes: 64 mₑ in the ab plane and 6.76 along c, with a harmonic mean of 16.7. Their density-of-states mass, with all bands and valleys, is 13.4 mₑ. At the edge's own wavevector, the next band of its spin lies 0.07 eV lower. Among the states within 0.1 eV of the edge, that vertical distance falls to zero.", "The gap of these bands, 1.65 eV, is well under HSE06's, 3.21, but HSE06 can overstate the gaps of such compounds, so either may be the nearer.", "The magnetic cell is twice as large as the crystal's primitive cell. That folds the bands, so the next band can be the same one, brought from another wavevector."], "on_the_method": {"known_error": "We have no test on magnets or on bands as narrow as its electrons' and holes', whose masses depend strongly on the functional and the U, and whose real carriers often hop as small polarons."}}, "run_times": {"this_property": ["r²SCAN+U+rVV10 single point with band energies, 4 runs (16 atoms, 96 k-points, spin-polarised): from 25 s (bands at 39 k-points) to 84 s (bands at 320 k-points) on 16 vCPUs (Intel Xeon), summing to 3.6 min.", "BoltzTraP2, band interpolation and Boltzmann transport (16 atoms, 6 bands, 195 irreducible k-points): 3 s on 4 vCPUs (Intel Xeon).", "Together these used 57 vCPU-minutes."]}}